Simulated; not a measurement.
{"formula": "SrAl2O4", "space_group": "P6_3", "property": "infrared spectrum", "method": {"name": "r²SCAN, from the harmonic vibrations at Γ and the Born charges", "program": "dft", "known_error": "In our tests of r²SCAN on 200 measured infrared and Raman lines of 41 crystals, half of the frequencies were within 1.6% and nine in ten within 7%, soft ones worst, but no intensity was compared with a measurement."}, "notes": ["By symmetry, the optical modes are 21E2, seen in Raman spectra alone; 20A + 20E1, seen in both Raman and infrared spectra; and 21B, seen in neither.", "The lines are at their harmonic, transverse frequencies. Stability away from Γ wasn't calculated. Only some are described one by one, mostly the strongest. Intensities are areas, averaged over directions and for a mole of the formula as it's written. A relative one has the largest as 100, and is null where symmetry forbids the line. Brackets give the direction of the field that is absorbed. Only the main shares of the kinetic energy are given. A line with no motion named may still stretch bonds.", "The remaining notes are on the crystal's structure and ground state.", "A real form can lie above another if it is made at high pressure or temperature. DFT can also misrank two forms, as r²SCAN puts rutile above anatase, and hcp Co above bcc.", "The gap in r²SCAN is typically 20 to 30% too narrow, by our tests."], "caution": "Some of these results are doubtful; see the notes after them.", "structure": {"cell": {"a": 8.903, "c": 8.402}, "sites": [["Sr", "2a", 0, 0, 0], ["Sr", "2b", "1/3", "2/3", 0.0166], ["Sr", "2b", "1/3", "2/3", 0.4787], ["Al", "6c", 0.016, 0.3392, 0.3125], ["Al", "6c", 0.02, 0.3364, 0.7049], ["O", "6c", 0.0937, 0.5515, 0.2401], ["O", "6c", 0.0945, 0.3676, 0.5083], ["O", "6c", 0.1112, 0.2309, 0.2207], ["O", "6c", 0.2083, 0.4183, 0.8214]], "relaxed_in": "r²SCAN", "starting_structure": "a calculated one from the Materials Project"}, "values": {"infrared_active_lines": 40, "strongest_line_cm-1": 824, "its_intensity_km_per_mol": 712, "total_intensity_km_per_mol": 4187, "highest_polar_longitudinal_frequency_cm-1": 935, "lines": [{"frequency_cm-1": 46, "symmetry": "B", "relative_intensity": null, "raman_active": false, "kinetic_energy": "O 49%, Sr 45%"}, {"frequency_cm-1": 420, "symmetry": "A (∥ c)", "relative_intensity": 25, "raman_active": true, "kinetic_energy": "O 59%, Al 41%"}, {"frequency_cm-1": 436, "symmetry": "E1 (⊥ c)", "relative_intensity": 42, "raman_active": true, "kinetic_energy": "O 55%, Al 44%"}, {"frequency_cm-1": 635, "symmetry": "E1 (⊥ c)", "relative_intensity": 23, "raman_active": true, "kinetic_energy": "Al 66%, O 34%", "motion": "stretches Al–O"}, {"frequency_cm-1": 656, "symmetry": "E1 (⊥ c)", "relative_intensity": 80, "raman_active": true, "kinetic_energy": "Al 63%, O 37%", "motion": "stretches Al–O"}, {"frequency_cm-1": 784, "symmetry": "A (∥ c)", "relative_intensity": 50, "raman_active": true, "kinetic_energy": "O 86%", "motion": "stretches Al–O"}, {"frequency_cm-1": 809, "symmetry": "E1 (⊥ c)", "relative_intensity": 80, "raman_active": true, "kinetic_energy": "O 73%, Al 27%", "motion": "stretches Al–O"}, {"frequency_cm-1": 824, "symmetry": "E1 (⊥ c)", "relative_intensity": 100, "raman_active": true, "kinetic_energy": "O 72%, Al 28%", "motion": "stretches Al–O"}, {"frequency_cm-1": 863, "symmetry": "A (∥ c)", "relative_intensity": 47, "raman_active": true, "kinetic_energy": "O 87%", "motion": "stretches Al–O"}, {"frequency_cm-1": 912, "symmetry": "B", "relative_intensity": null, "raman_active": false, "kinetic_energy": "O 79%, Al 21%", "motion": "stretches Al–O"}], "all_absorbing_lines_cm-1": [75, 80, 93, 100, 107, 123, 151, 172, 189, 205, 215, 217, 253, 272, 295, 299, 349, 353, 385, 396, 418, 420, 436, 442, 471, 509, 562, 604, 635, 656, 697, 741, 784, 809, 810, 820, 824, 863, 867, 891], "their_relative_intensities": [7, 2, 3, 8, 8, 3, 12, 0, 10, 0, 9, 0, 1, 0, 0, 0, 5, 1, 5, 9, 10, 25, 42, 12, 0, 5, 4, 0, 23, 80, 8, 6, 50, 80, 1, 6, 100, 47, 4, 1]}, "ground_state": {"method": "r²SCAN", "program": "dft", "energy_above_hull_meV_per_atom": 7, "magnetic_order": "none"}, "notes_on_the_results": {"notes": ["The second strongest line, at 809 cm⁻¹, is 80% as strong as the strongest, so a small error could make them change places.", "The Born charges, as means over directions and each element's atoms, are 2.47 for Sr, 2.49 for Al and −1.86 for O.", "The remaining notes are on the crystal's structure and ground state.", "The crystal lies 7 meV per atom above another structure of this formula, a measured one (COD 2002284) in space group P2_1."]}, "run_times": {"this_property": ["r²SCAN DFPT Γ-point phonons, permittivity and Born charges with their ground state (42 atoms, 3×3×3 k-mesh): 11 min on 16 vCPUs (AMD EPYC)."]}}